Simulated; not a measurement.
{"reaction": "[Sr(NMe2)2]2 → 2 Sr(NMe2)2", "what": "Splitting the dimer of bis(dimethylamido)strontium, in the gas", "ligands": {"NMe2": "dimethylamido"}, "about": "Each species is calculated as one uncharged molecule in vacuum, in its lowest form found, whatever its form in a real solid, liquid or vapour. Molecules are chosen to fill series, and some have never been made.", "series": ["Splitting the dimer of M(NMe2)2, in the gas", "Splitting the dimer of SrZ2, in the gas"], "method": {"program": "The DFT code, in Gaussian basis sets, with all electrons and scalar relativity (X2C).", "structures": "Shapes, conformers and spins were searched with the learned potential OrbMol-v2. The lowest few of each spin were then relaxed in PBE0-D3(BJ), which also gave the harmonic vibrations. That used x2c-TZVPPall on C and H, and the energies' basis on other atoms.", "energies": "Single points on those structures, each with a search for lower electronic states, in x2c-TZVPPall (quadruple zeta from K on) with added diffuse functions, and with no counterpoise correction. Open shells are unrestricted, and so is a singlet where that lowers it. Each species has the spin that is lowest in ωB97M-V, which is the main method. ωB97M(2) is a double hybrid.", "CCSD(T)": "On restricted Hartree–Fock orbitals, in x2c-TZVPPall, plus MP2's change on going to x2c-QZVPPall with added diffuse functions. Hf to Hg instead have cc-pwCVTZ-PP and cc-pwCVQZ-PP, with core potentials. The valence is correlated, with any shells just under it, and the rest is frozen. It isn't extrapolated to a complete basis.", "thermal_terms": "An ideal gas at 1 bar, of rigid rotors with PBE0-D3(BJ)'s unscaled harmonic vibrations. The entropy of modes under about 100 cm⁻¹ is damped by Grimme's formula. Only one conformer counts, so entropies and free energies of floppy molecules are rough. All the methods share these terms, and the spin–orbit shift.", "charges_and_bond_orders": "Intrinsic charges and spin populations come from the DFT code's own form of intrinsic atomic orbitals, and bond orders are Wiberg–Mayer indices in similar orbitals.", "spin_orbit_coupling": "Its shift is that of self-consistent two-component PBE0, in a triple-zeta basis with spin–orbit core potentials on heavy atoms. A light degenerate radical has its first-order lowering instead, and a free F, Cl or Br atom has its hydride's shift plus that lowering (an atom's from the DFT code's built-in PBE atom)."}, "check_against_measurements": "This reaction counts as unchecked, as the check had too few cases like it. On 20 measured enthalpies of splitting dimers (halides of Li, Na, K, Al, Ga, In, Sn and Fe, and Al2Me6), ωB97M-V is off by a mean of 5 kJ/mol (3.1%), and passes the marks that were set beforehand.", "check_of_the_search": "Of 139 random reactions that were searched again, with 2.5 times the effort and other random starts, 0 of 263 species and 2 of 32 saddles came out over 4 kJ/mol lower. The largest fall in a barrier was 41 kJ/mol (13%). The reaction enthalpies moved by a mean of 0.1 kJ/mol (0.04%). That leaves out 1 whose repeat hadn't ended.", "products_less_reactants": {"enthalpy_at_298_K_kJ_per_mol": {"ωB97M-V": 262.4, "PBE0-D3(BJ)": 251.0, "r²SCAN-D4": 248.9, "ωB97M(2)": 266.0, "CCSD(T)": 284.1}, "agreement": "The 5 values agree on its sign. They span 35 kJ/mol, or 13% of ωB97M-V's.", "its_parts_kJ_per_mol": {"ωB97M-V electronic energy": 268.9, "spin–orbit shift": 0.0, "PBE0-D3(BJ) zero-point energy": -4.9, "heating to 298 K": -1.5}, "PBE0-D3(BJ)_entropy_at_298_K_J_per_mol_K": 179, "ωB97M-V_Gibbs_energy_at_1_bar_kJ_per_mol": {"298 K": 209, "500 K": 171, "700 K": 134}, "D3(BJ)_dispersion's_part_of_PBE0's_value_kJ_per_mol": 39.1}, "ceilings_on_the_rate": {"method": "A rough ceiling, as no path was searched: the equilibrium constant, times the rate at which the two products would rejoin if every collision of hard spheres 5 Å across did so, and at most kT/h. A barrier to rejoining, a change of spin or the need to line up makes the real rate lower, perhaps by powers of ten. It's the forward rate alone, in the high-pressure limit, so a small molecule at a reactor's pressure can be far slower, and a surface far faster. The rates aren't checked against measurements, and an error of 10 kJ/mol changes one 8-fold at 300 °C. The methods share their entropies, whose error can be tenfold too, and isn't in the spread.", "200 °C": {"log10_of_the_rate_per_s": {"ωB97M-V": -10.1, "PBE0-D3(BJ)": -8.9, "r²SCAN-D4": -8.7, "ωB97M(2)": -10.5, "CCSD(T)": -12.5}, "spread_across_methods_in_powers_of_ten": 3.9, "in_ωB97M-V": {"set_by": "the products' parting", "ΔH_kJ_per_mol": 259, "log10_of_the_prefactor_of_exp(−ΔH/RT)_per_s": 18.5}}, "300 °C": {"log10_of_the_rate_per_s": {"ωB97M-V": -5.1, "PBE0-D3(BJ)": -4.1, "r²SCAN-D4": -3.9, "ωB97M(2)": -5.4, "CCSD(T)": -7.1}, "spread_across_methods_in_powers_of_ten": 3.2, "in_ωB97M-V": {"set_by": "the products' parting", "ΔH_kJ_per_mol": 258, "log10_of_the_prefactor_of_exp(−ΔH/RT)_per_s": 18.4}}, "400 °C": {"log10_of_the_rate_per_s": {"ωB97M-V": -1.6, "PBE0-D3(BJ)": -0.7, "r²SCAN-D4": -0.5, "ωB97M(2)": -1.8, "CCSD(T)": -3.2}, "spread_across_methods_in_powers_of_ten": 2.7, "in_ωB97M-V": {"set_by": "the products' parting", "ΔH_kJ_per_mol": 256, "log10_of_the_prefactor_of_exp(−ΔH/RT)_per_s": 18.3}}}, "species": [{"species": "[Sr(NMe2)2]2", "name": "bis(dimethylamido)strontium dimer", "formula": "C8H24N4Sr2", "spin": "singlet", "starts_relaxed": {"by the learned potential": 72, "by DFT, until clearly higher": 3}, "in_PBE0-D3(BJ)": {"bonds_to_the_centre": [{"ligand": "NMe2", "count": 2, "binds": "bridging", "distances_Å": {"Sr–N": [2.392, 2.667]}, "sum_of_those_bonds'_orders": 0.38, "ligand's_intrinsic_charge_e": -0.89}, {"ligand": "NMe2", "count": 1, "distances_Å": {"Sr–N": 2.324}, "bond_order": 0.29, "relaxed_force_constant_N_per_m": 141, "ligand's_intrinsic_charge_e": -0.94}, {"ligand": "NMe2", "count": 1, "binds": "bridging", "distances_Å": {"Sr–N": [2.4, 2.643]}, "sum_of_those_bonds'_orders": 0.38, "ligand's_intrinsic_charge_e": -0.89}], "angles_degrees": {"N–Sr–N": [77, 78, 129, 143]}, "distance_between_the_centres_Å": 3.275, "bond_order_between_the_centres": 0.0, "centre's_charge_e": {"intrinsic": 1.84, "Bader": 1.58}, "dipole_moment_D": 9.49, "highest_filled_level_eV": -4.01, "orbital_gap_eV": 2.65, "zero_point_energy_kJ_per_mol": 836.8, "entropy_at_298_K_J_per_mol_K": 699, "strongest_harmonic_infrared_bands_[cm⁻¹,km/mol]": [[2867, 486], [2881, 311], [2897, 388], [2906, 356], [2916, 441]], "atoms_Å": "Sr 0.000 0.000 0.000; C 0.823 3.217 -1.526; N -0.142 2.147 -1.576; C -1.398 2.606 -1.039; H 0.498 4.121 -2.072; H 1.784 2.908 -1.962; H 1.055 3.558 -0.499; H -1.325 2.951 0.010; H -1.829 3.455 -1.598; H -2.153 1.810 -1.064; C 3.012 0.320 -0.687; N 2.104 -0.305 -1.611; C 2.599 -1.611 -1.965; H 4.031 0.456 -1.091; H 3.153 -0.257 0.251; H 2.663 1.321 -0.403; H 1.937 -2.105 -2.690; H 2.676 -2.306 -1.107; H 3.608 -1.586 -2.417; Sr 0.497 0.508 -3.197; C -0.262 -0.294 3.568; N -0.689 -0.251 2.206; C -2.108 -0.420 2.131; H -0.503 -1.252 4.072; H 0.824 -0.163 3.642; H -0.722 0.495 4.196; H -2.471 -0.386 1.085; H -2.468 -1.389 2.533; H -2.683 0.362 2.667; C -2.458 -0.624 -2.593; N -1.115 -0.962 -2.195; C -1.076 -2.329 -1.743; H -3.192 -0.684 -1.767; H -2.514 0.408 -2.968; H -2.854 -1.279 -3.391; H -1.751 -2.527 -0.888; H -0.063 -2.614 -1.430; H -1.370 -3.057 -2.519"}}, {"species": "Sr(NMe2)2", "name": "bis(dimethylamido)strontium", "formula": "C4H12N2Sr", "spin": "singlet", "starts_relaxed": {"by the learned potential": 32, "by DFT, until clearly higher": 3}, "in_PBE0-D3(BJ)": {"bonds_to_the_centre": [{"ligand": "NMe2", "count": 2, "distances_Å": {"Sr–N": 2.278}, "bond_order": 0.34, "relaxed_force_constant_N_per_m": 160, "ligand's_intrinsic_charge_e": -0.94}], "angles_degrees": {"N–Sr–N": [128]}, "centre's_charge_e": {"intrinsic": 1.88, "Bader": 1.56}, "dipole_moment_D": 4.96, "highest_filled_level_eV": -4.64, "orbital_gap_eV": 3.2, "zero_point_energy_kJ_per_mol": 415.9, "entropy_at_298_K_J_per_mol_K": 439, "strongest_harmonic_infrared_bands_[cm⁻¹,km/mol]": [[967, 252], [1217, 144], [2880, 388], [2901, 667], [2921, 482]], "atoms_Å": "Sr 0.000 0.000 0.000; C 2.488 0.674 -2.351; N 1.610 0.997 -1.266; C 1.805 2.355 -0.854; H 3.556 0.785 -2.089; H 2.344 -0.363 -2.671; H 2.326 1.311 -3.241; H 1.135 2.625 -0.015; H 1.598 3.098 -1.649; H 2.830 2.571 -0.496; C -0.543 -3.318 -0.928; N -0.773 -2.139 -0.148; C -1.792 -2.378 0.830; H -1.444 -3.657 -1.473; H -0.215 -4.181 -0.319; H 0.236 -3.142 -1.677; H -1.541 -3.180 1.550; H -1.985 -1.477 1.444; H -2.772 -2.656 0.396"}}], "notes_on_the_results": {"remarks": ["The dimer is bridged by 3 NMe2."]}, "run_times": ["search over shapes, conformers and spins, with the learned potential OrbMol-v2, 2 runs (19 to 38 atoms): 120 to 545 s each on 4 vCPUs (AMD EPYC).", "PBE0-D3(BJ) relaxations and vibrations, in the DFT code (38 atoms): 1,219 s on 16 vCPUs (AMD EPYC).", "single points in four functionals, with PBE0's charges and bond orders, in the DFT code (38 atoms): 390 s on 16 vCPUs (AMD EPYC).", "PBE0-D3(BJ) relaxations and vibrations, in the DFT code (19 atoms): 288 s on 8 vCPUs (AMD EPYC).", "single points in four functionals, with PBE0's charges and bond orders, in the DFT code (19 atoms): 175 s on 8 vCPUs (AMD EPYC).", "PBE0 single points without and with spin–orbit coupling, in the DFT code (38 atoms): 28 s on 16 vCPUs (AMD EPYC).", "CCSD(T) in a triple-zeta basis, and MP2 in a quadruple-zeta one, in the DFT code (38 atoms): 165 s on one H200.", "PBE0 single points without and with spin–orbit coupling, in the DFT code (19 atoms): 14 s on 8 vCPUs (AMD EPYC).", "CCSD(T) in a triple-zeta basis, and MP2 in a quadruple-zeta one, in the DFT code (19 atoms): 544 s on 16 vCPUs (AMD EPYC)."]}